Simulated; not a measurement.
{"formula": "C6H6N2O2", "space_group": "P2_1/c", "property": "band gap", "method": {"name": "HSE06, without phonons or spin–orbit coupling, but for the values that name the coupling", "program": "dft", "known_error": ""}, "notes": ["HSE06's band edges were sought on its k-mesh, at points where the ground state's bands lie at or near their edges, and where its own levels pointed to a narrower gap. So a place that symmetry doesn't fix is usually taken from those bands, and is only rough.", "Coordinates of k are in the reciprocal axes of the conventional cell."], "caution": "The crystal's structure or ground state is in some doubt; see the notes after the results.", "structure": {"cell": {"a": 8.363, "b": 5.967, "c": 14.078, "beta": 122.7}, "sites": [["C", "4e", 0.0359, 0.2006, 0.1804], ["C", "4e", 0.0539, 0.7299, 0.6089], ["C", "4e", 0.1194, 0.1154, 0.9401], ["C", "4e", 0.1276, 0.6015, 0.4047], ["C", "4e", 0.2119, 0.0855, 0.2332], ["C", "4e", 0.2169, 0.6317, 0.6943], ["H", "4e", 0.031, 0.1327, 0.7092], ["H", "4e", 0.0587, 0.6055, 0.0786], ["H", "4e", 0.2624, 0.6881, 0.4435], ["H", "4e", 0.3515, 0.7194, 0.7336], ["H", "4e", 0.3756, 0.1642, 0.8451], ["H", "4e", 0.4943, 0.0873, 0.3592], ["O", "4e", 0.2762, 0.085, 0.5554], ["O", "4e", 0.4407, 0.1194, 0.0719], ["N", "4e", 0.2871, 0.2204, 0.0268], ["N", "4e", 0.3719, 0.1777, 0.3188]], "relaxed_in": "r²SCAN+rVV10", "starting_structure": "a measured one from the Crystallography Open Database"}, "values": {"band_gap_eV": 2.52, "gap_type": "indirect", "valence_top_at": "zone-boundary point k = (0.5, 0, 0)", "conduction_bottom_at": "near k = (0, 0.33, 0)", "least_direct_gap_eV": 2.65, "least_direct_gap_at": "near k = (0.33, 0.21, −0.73)", "band_gap_with_spin_orbit_eV": 2.52}, "ground_state": {"method": "r²SCAN+rVV10", "program": "dft", "energy_above_hull_meV_per_atom": 375, "band_gap_eV": 1.86, "magnetic_order": "none"}, "notes_on_the_results": {"notes": ["Spin–orbit coupling doesn't change the gap in r²SCAN on this structure, and so is taken not to change HSE06's.", "The remaining notes are on the crystal's structure and ground state.", "Its volume ends 8% smaller than in the measured structure from which it began. The calculation leaves out thermal and zero-point expansion.", "Another structure of this formula, a measured one (COD 2006588) in space group P2_1/c too, made of separate C₆H₆O₂N₂ molecules whose atoms are bonded differently, lies 217 meV per atom below the crystal."]}, "run_times": {"this_property": ["HSE06 single point with band energies (64 atoms, 18 k-points, bands at 7 k-points): 36 s on 32 vCPUs (Intel Xeon).", "r²SCAN single point, 2 runs (64 atoms): 9 s (80 k-points) and 19 s (18 k-points) on 16 vCPUs.", "r²SCAN single point with band energies, 3 runs (64 atoms, 18 k-points): from 23 s (bands at 74 k-points) to 33 s (bands at 89 k-points) on 16 vCPUs (Intel Xeon), summing to 83 s.", "r²SCAN+SOC single point with band energies (64 atoms, 18 k-points, with a search for the band edges over many further k-points): 35 s on 16 vCPUs (Intel Xeon).", "Together these used 58 vCPU-minutes.", "Of these, the runs added for a study of the band edges with spin–orbit coupling (methods run: r²SCAN, r²SCAN+SOC) used 39 vCPU-minutes.", "A calculation may also rest on runs that weren't added for it."]}}